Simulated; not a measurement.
{"formula": "Sr2Mg16In", "space_group": "R3m", "property": "electric field gradients and quadrupole couplings", "method": {"name": "r²SCAN", "program": "dft", "known_error": "In our tests on 74 crystals, 83 quadrupole couplings of various elements lay typically 10% from the measured ones, and within 25% four times in five, though small ones can be far off."}, "notes": ["The gradients are for atoms at rest. Vzz is the tensor's principal value of largest size. A coupling is the size of eQVzz/h, for the isotope's tabulated quadrupole moment Q (Stone, IAEA, INDC(NDS)-0833, 2021). A site's number counts its element's sites in the structure's order.", "Spin–orbit coupling is left out, which can move the gradients at and beside In. In our tests it moved some heavy elements' by next to nothing, and Bi's in Bi₂Se₃ by over half."], "caution": "Some of these results are doubtful; see the notes after them.", "structure": {"cell": {"a": 10.454, "c": 15.398}, "sites": [["Sr", "3a", 0, 0, 0], ["Sr", "3a", 0, 0, 0.3307], ["Mg", "3a", 0, 0, 0.574], ["Mg", "9b", 0.1659, 0.8341, 0.1528], ["Mg", "9b", 0.1666, 0.8334, 0.4989], ["Mg", "9b", 0.168, 0.832, 0.8441], ["Mg", "18c", 0, 0.2969, 0.6653], ["In", "3a", 0, 0, 0.7683]], "relaxed_in": "r²SCAN", "starting_structure": "a calculated one from the Alexandria database"}, "values": {"sites": {"Sr1": {"Vzz_1e21_V_per_m2": 0.17, "asymmetry": 0.0, "isotope": "87Sr", "quadrupole_coupling_size_MHz": 1.26, "highest_NQR_line_MHz": 0.21}, "Sr2": {"Vzz_1e21_V_per_m2": 0.53, "asymmetry": 0.0, "isotope": "87Sr", "quadrupole_coupling_size_MHz": 3.92, "highest_NQR_line_MHz": 0.654}, "Mg1": {"Vzz_1e21_V_per_m2": -0.32, "asymmetry": 0.0, "isotope": "25Mg", "quadrupole_coupling_size_MHz": 1.56, "highest_NQR_line_MHz": 0.468}, "Mg2": {"Vzz_1e21_V_per_m2": -0.72, "asymmetry": 0.5, "isotope": "25Mg", "quadrupole_coupling_size_MHz": 3.45, "highest_NQR_line_MHz": 0.991}, "Mg3": {"Vzz_1e21_V_per_m2": 0.46, "asymmetry": 0.49, "isotope": "25Mg", "quadrupole_coupling_size_MHz": 2.2, "highest_NQR_line_MHz": 0.632}, "Mg4": {"Vzz_1e21_V_per_m2": -0.73, "asymmetry": 0.77, "isotope": "25Mg", "quadrupole_coupling_size_MHz": 3.5, "highest_NQR_line_MHz": 0.96}, "Mg5": {"Vzz_1e21_V_per_m2": 0.91, "asymmetry": 0.46, "isotope": "25Mg", "quadrupole_coupling_size_MHz": 4.37, "highest_NQR_line_MHz": 1.26}, "In": {"Vzz_1e21_V_per_m2": -4.46, "asymmetry": 0.0, "Vzz_axis": "along c (towards a neighbouring Mg)", "isotope": "115In", "quadrupole_coupling_size_MHz": 83.2, "highest_NQR_line_MHz": 13.9}}}, "ground_state": {"method": "r²SCAN", "program": "dft", "energy_above_hull_meV_per_atom": 12, "magnetic_order": "none"}, "notes_on_the_results": {"notes": ["At In, a coarser mesh of k-points changes the gradient by 8%.", "By Löwdin's projections, In's p orbital along the axis of Vzz holds 1.24 electrons, and the two across it 1.22 each on average. These counts move charge from anions to cations, so they compare only between sites with like neighbours, and to about 0.03 electron. In our tests an imbalance of under 0.2 electron followed the gradient poorly.", "At Sr1, Sr2, Mg1, Mg2, Mg3, Mg4 and Mg5, a coarser mesh of k-points may change the gradient by up to a quarter, or by 0.04 × 10²¹ V/m² where it is small."]}, "run_times": {"this_property": ["r²SCAN single point with electric field gradients, 2 runs (19 atoms): 19 s (200 k-points) and 22 s (500 k-points) on 16 vCPUs (AMD EPYC).", "r²SCAN single point (19 atoms, 200 k-points): 23 s on 16 vCPUs (AMD EPYC).", "Together these used 17 vCPU-minutes."]}}